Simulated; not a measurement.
{"formula": "C8H40N4O16P4", "space_group": "P2_1/c", "property": "effective masses", "method": {"name": "r²SCAN+rVV10 without spin–orbit coupling or phonons, as the bare bands' conductivity masses, averaged over each edge's carriers at 300 K", "program": "The DFT code and BoltzTraP2 26.3.1", "known_error": "We have no test on bands as narrow as its holes', whose masses depend strongly on the functional, and whose real carriers often hop as small polarons, while in our tests the electrons' masses of 12 semiconductors were 8% off HSE06's."}, "notes": ["A carrier's mass is the harmonic mean over directions.", "The distance to the next band is the least at one k-point, among the states within 0.1 eV of the edge.", "Coordinates of k are in the reciprocal axes of the conventional cell.", "The remaining notes are on the crystal's structure and ground state.", "The gap in r²SCAN+rVV10 is typically 20 to 30% too narrow, by our tests."], "caution": "Some of these results are doubtful; see the notes after them.", "structure": {"cell": {"a": 6.754, "b": 9.06, "c": 9.445, "beta": 92.67}, "sites": [["C", "4e", 0.2064, 0.1433, 0.7468], ["C", "4e", 0.273, 0.1118, 0.355], ["H", "2a", 0, 0, 0], ["H", "2b", 0.5, 0, 0], ["H", "4e", 0.0499, 0.1484, 0.7689], ["H", "4e", 0.1216, 0.1115, 0.3903], ["H", "4e", 0.1907, 0.157, 0.1472], ["H", "4e", 0.2269, 0.079, 0.6513], ["H", "4e", 0.2607, 0.7048, 0.1865], ["H", "4e", 0.29, 0.0939, 0.8355], ["H", "4e", 0.3194, 0.0002, 0.3294], ["H", "4e", 0.3737, 0.1584, 0.4365], ["H", "4e", 0.4252, 0.2091, 0.1929], ["P", "4e", 0.2449, 0.6803, 0.4806], ["O", "4e", 0.0328, 0.6193, 0.4524], ["O", "4e", 0.231, 0.6827, 0.0829], ["O", "4e", 0.3313, 0.7336, 0.3448], ["O", "4e", 0.3716, 0.5623, 0.5593], ["N", "4e", 0.2801, 0.2048, 0.2262]], "relaxed_in": "r²SCAN+rVV10", "starting_structure": "a calculated one from the Materials Project"}, "values": {"electron_mass_mₑ": 0.98, "electron_masses_by_direction_mₑ": {"at 22° from the normal to the bc plane": 0.66, "along b": 1.1, "at 13° from [10−1]": 1.6}, "electron_density_of_states_mass_mₑ": 1.1, "effective_density_of_conduction_states_at_300_K_per_cm3": 2.7e+19, "conduction_bottom_at": "Γ", "distance_to_the_next_conduction_band_eV": 0.57, "hole_mass_mₑ": 13, "hole_masses_by_direction_mₑ": {"at 21° from [10−1]": 7.2, "at 3° from [101]": 20, "along b": 27}, "hole_density_of_states_mass_mₑ": 18, "effective_density_of_valence_states_at_300_K_per_cm3": 1.8e+21, "valence_top_at": "near k = (0.5, 0.25, 0)", "distance_to_the_next_valence_band_eV": 0.0}, "ground_state": {"method": "r²SCAN+rVV10", "program": "dft", "energy_above_hull_meV_per_atom": 60, "magnetic_order": "none"}, "notes_on_the_results": {"notes": ["HSE06 puts the valence top at zone-boundary point k = (0.5, 0, 0), so the holes' masses may differ from these."]}, "run_times": {"this_property": ["r²SCAN+rVV10 single point with band energies, 7 runs (72 atoms, 16 k-points): from 9 s (bands at 1 k-point) to 57 s (bands at 320 k-points) on 16 vCPUs (AMD EPYC), summing to 4.0 min.", "BoltzTraP2, band interpolation and Boltzmann transport (72 atoms, 10 bands, 498 irreducible k-points): 12 s on 4 vCPUs (AMD EPYC).", "Together these used 65 vCPU-minutes."]}}